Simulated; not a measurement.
{"formula": "InCrSe3", "space_group": "P2_1/m", "property": "refractive index and optical absorption", "method": {"name": "r²SCAN+rVV10 by independent particles, moved to HSE06's gap, without excitons, local fields, phonons or spin–orbit coupling", "program": "dft", "known_error": "We have no test on magnets, and in our tests on 54 other crystals with direct gaps over 1.2 eV, it missed the refractive index measured below the gap by 3% on average."}, "notes": ["In a magnet one shift for all transitions is crude, and those within an ion's own shell, which colour many such crystals, are missing. Local fields would lower the index and the absorption most for light polarised perpendicular to its layers. In our tests on four layered semiconductors, that index less the one within the layers was 0.2 to 0.6 too high, so a large birefringence may be half the real one, and a small one many times too small or of the wrong sign.", "Spin–orbit coupling, which is left out, may change the gap and this spectrum.", "HSE06 can open a false gap in a magnetic chalcogenide, pnictide or intermetallic compound of V, Cr, Fe, Co or Ni that is really a metal, or make a real gap far too wide: in one of our tests three times the measured one.", "The onsets share the error of HSE06's gap. In our tests on 44 magnetic insulators of 3d metals, HSE06 missed the measured gap, mostly an edge of absorption, by 0.7 eV on average, and was usually too wide.", "The remaining notes are on the crystal's structure and ground state.", "Without a U, the gap in r²SCAN+rVV10 of a compound with moments on an open d shell can be several times too narrow.", "r²SCAN+rVV10 can choose the wrong magnetic order, or give one to a crystal that really has none."], "caution": "The crystal's structure or ground state is in some doubt; see the notes after the results.", "values": {"refractive_index_at_long_wavelengths": 3.22, "electronic_permittivity": 10.4, "refractive_index_at_589_nm": 3.99, "refractive_index_at_589_nm_by_polarisation": {"at 27° from c": 3.69, "along b": 4.17, "at 28° from a": 4.11}, "birefringence_at_long_wavelengths": 0.225, "birefringence_at_589_nm": 0.475, "abbe_number": null, "onset_of_direct_absorption_at_1_per_μm_eV": 1.56, "onset_above_band_gap_eV": 0.58, "onset_of_direct_absorption_at_10_per_μm_eV": 2.04, "direct_absorption_at_589_nm_per_μm": 13, "efficiency_of_an_ideal_solar_cell_0.5_μm_thick_by_direct_absorption_percent": 16.6}, "structure": {"cell": {"a": 6.71, "b": 3.798, "c": 9.084, "beta": 89.42}, "sites": [["In", "2e", 0.0905, 0.25, 0.2735], ["Cr", "2e", 0.4185, 0.25, 0.6616], ["Se", "2e", 0.1233, 0.25, 0.8373], ["Se", "2e", 0.4536, 0.25, 0.1804], ["Se", "2e", 0.7362, 0.25, 0.4994]], "relaxed_in": "r²SCAN+rVV10", "starting_structure": "a calculated one from the Alexandria database"}, "ground_state": {"method": "r²SCAN+rVV10", "program": "dft", "energy_above_hull_meV_per_atom": 46, "magnetic_order": "antiferromagnetic"}, "notes_on_the_results": {"notes": ["Every transition is moved up by 0.42 eV, which makes the least direct gap 1.56 eV, as in HSE06. The band gap in HSE06 is 0.98 eV, and without phonons nothing is absorbed between the two.", "The transition across r²SCAN+rVV10's least direct gap is weak: its Kane energy 2|p|²/m is 0.39 eV, as a mean over polarisations. The first transition at that point whose mean Kane energy is 1 eV or more lies 1.91 eV higher.", "Some polarisation reaches 1 per μm at 1.56 eV, and at 1.66 eV all of them do, a spread of 0.11 eV. The first polarisation lies at 26° from c and the last at 32° from a, 85° apart.", "Up to 9 eV, the mean ε₂, smoothed by 0.1 eV, has a peak of 13 at 3.2 eV.", "Light of 589 nm lies above the direct gap, so the index there is the real part of a complex one, which we haven't tested and which can change fast with the wavelength. The mean index doesn't rise from 656 nm to 486, where it is 3.80 and 3.77, so it has no Abbe number.", "Sunlight (AM1.5G) offers 49.5 mA/cm² above the band gap of 0.98 eV, of which a film 500 nm thick on a mirror, with no reflection at its front, absorbs 26.8 by direct transitions. With only the radiative loss of a perfect absorber with that gap, a film's efficiency would be 16.6%. With so indirect a gap a real film also absorbs with a phonon's help, as silicon does, and could be far more efficient.", "The remaining notes are on the crystal's structure and ground state.", "Another structure of this formula, one built by analogy with a form of GaCrSe₃, in space group Pnma, lies 15 meV per atom below the crystal."]}, "run_times": {"this_property": ["HSE06 single point with band energies, 2 runs (20 atoms, 18 k-points, bands at 10 k-points, spin-polarised): 1.7 to 1.8 min each on 16 vCPUs (AMD EPYC).", "PBEsol+U single point, 6 runs (20 atoms, 8 k-points, spin-polarised): 11 to 14 s each on 4 vCPUs (AMD EPYC), summing to 73 s.", "PBEsol+U search for the lowest filling of the orbitals (20 atoms, 8 k-points, spin-polarised, light settings): 22 s on 4 vCPUs (AMD EPYC).", "r²SCAN+rVV10 single point with independent-particle optics (20 atoms, 80 k-points, 20-point k-mesh for the optics, 256 bands, k·p interpolation between the k-points, spin-polarised): 66 s on 16 vCPUs (AMD EPYC).", "r²SCAN+rVV10 single point with independent-particle optics (20 atoms, 80 k-points, 1 k-point for the optics, 50 empty bands, spin-polarised): 42 s on 16 vCPUs (AMD EPYC).", "Together these used 91 vCPU-minutes."]}}